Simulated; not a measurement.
{"formula": "CsRb3Zn2F9", "space_group": "P-3m1", "property": "magnetic ground state among collinear orders", "method": {"name": "r²SCAN", "program": "dft", "known_error": "On oxides and halides that come out as metals without a U in our tests, it told rightly whether a magnet has a net moment or is an antiferromagnet in 25 of 44, and gave moments to 32 of 38 that have no magnetic order. Its competing phases and elements may have used any of our builds. Put on one zero, their energies agreed within 0.13 meV per atom in nine of ten, but about one magnetic run in fifty ended in another state."}, "notes": ["The moments are spins alone, and a site's is that within a sphere whose radius is about 0.4 of its atom's shortest bond.", "A label such as F1 counts that element's sites, in the structure's order.", "Without a U, r²SCAN can turn an insulating oxide or halide with moments into a metal.", "r²SCAN can give a metal moments that are too large, or that the real one lacks, and can choose the wrong order."], "caution": "Some of these results are doubtful; see the notes after them.", "structure": {"cell": {"a": 5.9, "c": 9.005}, "sites": [["Cs", "1a", 0, 0, 0], ["Rb", "1b", 0, 0, 0.5], ["Rb", "2d", "1/3", "2/3", 0.2444], ["Zn", "2d", "1/3", "2/3", 0.6337], ["F", "3f", 0.5, 0, 0.5], ["F", "6i", 0.1764, 0.8236, 0.7519]], "relaxed_in": "r²SCAN", "starting_structure": "a calculated one from the Alexandria database"}, "values": {"magnetic_order": "ferromagnetic", "kind_of_order_is_decided_in_this_method": false, "net_moment_μB_per_formula_unit": 1.0, "magnetisation_T": 0.043, "site_moments_μB": {"Zn": 0.15, "F1": 0.08, "F2": 0.08}, "spin_polarisation_at_fermi_level_percent": -100, "whole_band_gap_of_the_insulating_spin_eV": 5.68, "list_of_orders": [{"order": "parallel spins", "energy_meV_per_magnetic_atom": 0}, {"order": "spins opposed in all of the Zn–Zn pairs at 7.42 Å", "energy_meV_per_magnetic_atom": 1.4}, {"order": "no moments", "energy_meV_per_magnetic_atom": 41}]}, "ground_state": {"method": "r²SCAN", "program": "dft", "energy_above_hull_meV_per_atom": 40}, "notes_on_the_results": {"notes": ["By their coarse meshes of k-points, the list's energies can be several meV off.", "The polarisation is averaged over about 0.1 eV, and is negative since it favours the minority spin.", "The magnetic order is undecided, since the lowest states are too close to rank with confidence. One of them has opposed spins and no net moment, and the values are for another. The pairs that F bridges at over 140° are Zn–F–Zn at 4.17 Å (180°).", "This is the lowest state found from 13 collinear starts. The list's distances and energies, per Zn, are from rougher runs with fewer k-points, on the structure relaxed from parallel spins. With the full k-points, and relaxed only where that promised a gain, the best other state lies 2.7 meV per Zn higher.", "The Zn ions lie on a symmetry axis and, by a rough count from the net moment, may have their d level partly filled. Uniform strains that split it led to no clearly lower state, but no run started from a Jahn–Teller distortion that alternates from ion to ion. So r²SCAN could have missed a gap that needs such a distortion, or an order of the orbitals or charges.", "The ground state's Fermi level lies about 0.2 eV below a gap of about 5.3 eV, with 1 hole between them for every 15 atoms. It is a half-metal, with its gap in the majority spin."]}}